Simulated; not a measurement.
{"formula": "ThTaN3", "space_group": "Pm-3m", "property": "relaxed structure and formation energy", "method": {"name": "r²SCAN", "program": "our DFT code", "known_error": "On compounds other than oxides and halides in our tests, it missed measured formation enthalpies by 0.06 eV per atom and volumes by 1.6% on average. Its competing phases and elements may have used one too. Put on one zero, their energies agreed within 0.13 meV per atom in nine of ten, but about one magnetic run in fifty ended in another state."}, "notes": ["A learned potential took the relaxation's first steps, and DFT finished it. No distortion of lower symmetry was looked for, except any that an order of spins or orbitals brings, so the crystal may be unstable against one.", "The values with spin–orbit coupling rest on a further run, with no atom moved. All the others leave it out. In our tests on ThN and ThTe, the coupling raised the formation energy by 0.01 eV per atom in our DFT code, but by 0.06 and 0.03 in VASP.", "The hull is built from a list of measured and predicted phases of these elements, in the same method. Most of those were relaxed by a learned potential and then loosely by DFT, which in a few left the potential's cell as it was.", "In our tests the cohesive energies of 22 transition metals missed by 0.4 eV per atom on average, and a compound carries its elements' errors in proportion.", "In our tests the cohesive energies of Th to Cm missed by up to 1 eV per atom.", "The formation energy is relative to fcc Th, bcc Ta and N₂ molecules.", "A real form can lie above another if it is made at high pressure or temperature. DFT can also misrank two forms, as r²SCAN puts rutile above anatase, and hcp Co above bcc.", "Thorium has no stable isotope, so this crystal is radioactive.", "Its two gaps alone don't show whether spin–orbit coupling has inverted the bands.", "With spin–orbit coupling a gap in r²SCAN is usually too narrow, unless the bands are inverted, so it needn't be nearer the real one than the gap without."], "caution": "Some of these results are doubtful; see the notes after them.", "values": {"formation_energy_eV_per_atom": -1.485, "energy_above_hull_meV_per_atom": 227, "cohesive_energy_eV_per_atom": 7.14, "band_gap_eV": 0.4, "gap_is_direct": true, "least_direct_gap_eV": 0.4, "density_g_per_cm3": 11.42, "volume_Å3_per_atom": 13.23, "magnetic_order": "none", "formation_energy_with_spin_orbit_eV_per_atom": -1.479, "band_gap_with_spin_orbit_eV": 0.13, "least_direct_gap_with_spin_orbit_eV": 0.13, "dimensions_of_bonding": 3, "is_polar": false, "nearest_neighbours_Å": {"Ta–N": 2.02, "Th–N": 2.86}, "neighbours": {"Th": "12 N at 2.86 Å and 8 Ta at 3.50 Å [ThN₁₂ cuboctahedron]", "Ta": "6 N at 2.02 Å and 8 Th at 3.50 Å [TaN₆ octahedron]", "N": "2 Ta at 2.02 Å (180° apart) and 4 Th at 2.86 Å"}, "lowest_mixture_of_other_formulas": [{"formula": "Ta3N5", "space_group": "Cmcm", "share_of_atoms": 0.533, "formation_energy_eV_per_atom": -1.274, "structure_is_from": "the Materials Project"}, {"formula": "Th3N4", "space_group": "R-3m", "share_of_atoms": 0.467, "formation_energy_eV_per_atom": -1.84, "structure_is_from": "the Materials Project"}], "energy_above_that_mixture_meV_per_atom": 53}, "structure": {"cell": {"a": 4.044}, "sites": [["Th", "1a", 0, 0, 0], ["Ta", "1b", 0.5, 0.5, 0.5], ["N", "3c", 0, 0.5, 0.5]], "relaxed_in": "r²SCAN", "before_relaxation": {"source": "a calculated one from the Materials Project", "space_group": "Pm-3m", "cell": {"a": 4.064}, "sites": [["Th", "1a", 0, 0, 0], ["Ta", "1b", 0.5, 0.5, 0.5], ["N", "3c", 0, 0.5, 0.5]]}}, "notes_on_the_results": {"notes": ["With a gap as narrow as this crystal's, r²SCAN can put the wrong valley lowest, as it does in Ge.", "Through its 12 N, Th shares faces with 6 Th and 8 Ta, and corners with 12 Th. Through its 6 N, Ta shares faces with 8 Th, and corners with 6 Ta (Ta–N–Ta 180°).", "The crystal lies 227 meV per atom above another structure of this formula, one from the Materials Project in space group Pnma. That structure has a formation energy of −1.712 eV per atom and 13.1 Å³ per atom, and is listed with 20 atoms in its primitive cell. On its own mesh of k-points, that structure's gap is 1.0 eV in r²SCAN (a full calculation, which looks between those k-points, may find it up to 1 eV narrower, or closed).", "The relaxed crystal is itself among the listed phases, one from the Materials Project, and the Materials Project or the COD lists a sample in its space group.", "No moments survive from a start with parallel spins.", "The band gap is direct, at Γ.", "In r²SCAN, a gap as narrow as this crystal's is often half the real one, or less."]}, "run_times": {"relaxation_and_ground_state": ["Our DFT code, r²SCAN single point, 6 runs (5 atoms): from 4 s (256 k-points) to 7 s (9×9×9 k-mesh) on 4 vCPUs (AMD EPYC), summing to 35 s.", "Our DFT code, r²SCAN relaxation (5 atoms, 7×7×7 k-mesh, 5 steps): 7 s on 4 vCPUs (AMD EPYC).", "Our DFT code, r²SCAN single point with band energies, 3 runs (5 atoms, 500 k-points): from 5 s (bands at 3 k-points) to 9 s (bands at 100 k-points) on 4 vCPUs (AMD EPYC), summing to 20 s.", "Our DFT code, r²SCAN+SOC single point with band energies, 2 runs (5 atoms, 256 k-points): 5 s (bands at 8 k-points) and 10 s (with a search for the band edges over many further k-points) on 4 vCPUs (AMD EPYC).", "Together these used 5.1 vCPU-minutes."]}}